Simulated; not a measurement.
{"formula": "La4RuIn2", "space_group": "P2_1/m", "property": "Mössbauer parameters", "of": {"nucleus": "99Ru"}, "method": {"name": "r²SCAN", "program": "dft", "known_error": "In our tests its isomer shifts missed 11 measured ones by 0.06 mm/s on average, of a range of 1.9."}, "notes": ["The parameters are for atoms at rest. Velocities are for the γ ray of 89.4 keV. The coupling is eQVzz, for the excited level's tabulated quadrupole moment Q of +231 mb (Stone, IAEA, INDC(NDS)-0833, 2021).", "The isomer shift is against Ru metal, from the density at the nucleus by a straight line that is fitted to the measured shifts of 11 sites. Four of those are complex ions, which we calculated in salts of our own choice. We haven't compared this nucleus's calculated couplings with measured ones.", "Spin–orbit coupling is left out, which can move the gradients at and beside In. In our tests it moved some heavy elements' by next to nothing, and Bi's in Bi₂Se₃ by over half."], "structure": {"cell": {"a": 7.536, "b": 7.192, "c": 8.637, "beta": 112.62}, "sites": [["La", "2e", 0.1843, 0.25, 0.3347], ["La", "2e", 0.7934, 0.25, 0.9156], ["La", "4f", 0.368, 0.5173, 0.698], ["Ru", "2e", 0.5992, 0.25, 0.6103], ["In", "2e", 0.2736, 0.25, 0.985], ["In", "2e", 0.9764, 0.25, 0.6203]], "relaxed_in": "r²SCAN", "starting_structure": "a calculated one from the Alexandria database"}, "values": {"sites": {"Ru": {"isomer_shift_mm_per_s": -0.02, "quadrupole_coupling_mm_per_s": 1.29, "Vzz_1e21_V_per_m2": 16.7, "asymmetry": 0.47, "Vzz_axis": "towards a neighbouring La"}}}, "ground_state": {"method": "r²SCAN", "program": "dft", "energy_above_hull_meV_per_atom": 76, "magnetic_order": "none"}, "notes_on_the_results": {"notes": ["By Löwdin's projections, Ru's d orbitals hold 7.43 electrons, and dxy + dx²−y² − (dxz + dyz)/2 − dz² is +0.03, with z along the axis of Vzz. These counts move charge from anions to cations, so they compare only between sites with like neighbours, and to about 0.03 electron. A positive imbalance makes Vzz more positive, but uneven p orbitals, which aren't counted, often outweigh it."]}, "run_times": {"this_property": ["r²SCAN single point with electric field gradients, 2 runs (14 atoms): 26 s (252 k-points) and 37 s (440 k-points) on 16 vCPUs (Intel Xeon).", "r²SCAN single point (14 atoms, 252 k-points): 54 s on 16 vCPUs (Intel Xeon).", "Together these used 31 vCPU-minutes."]}}